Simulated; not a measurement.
{"formula": "Y12Ni6P", "space_group": "Im-3", "property": "electric field gradients and quadrupole couplings", "method": {"name": "r²SCAN", "program": "our DFT code", "known_error": "In our tests on 74 crystals, 83 quadrupole couplings of various elements lay typically 10% from the measured ones, and within 25% four times in five, though small ones can be far off."}, "notes": ["The gradients are for atoms at rest. Vzz is the tensor's principal value of largest size. A coupling is the size of eQVzz/h, for the isotope's tabulated quadrupole moment Q (Stone, IAEA, INDC(NDS)-0833, 2021).", "The gradient at Ni is less sure than the known error says. In our repeats of gradients over 0.3 × 10²¹ V/m² that passed our other checks, our DFT code's and VASP's sizes differed by over a quarter at 17 of 48 sites of Ni and 12 of 44 of Ir, against 4% of all others."], "caution": "Some of these results are doubtful; see the notes after them.", "values": {"sites": {"Y": {"Vzz_1e21_V_per_m2": -5.72, "asymmetry": 0.7}, "Ni": {"Vzz_1e21_V_per_m2": 7.24, "asymmetry": 0.95, "Vzz_axis": "along ⟨100⟩", "isotope": "61Ni", "quadrupole_coupling_size_MHz": 28.3, "highest_NQR_line_MHz": 16.1}, "P": {"Vzz_1e21_V_per_m2": 0.0}}}, "structure": {"cell": {"a": 9.646}, "sites": [["Y", "24g", 0, 0.1874, 0.3036], ["Ni", "12e", 0.1246, 0, 0.5], ["P", "2a", 0, 0, 0]], "relaxed_in": "r²SCAN", "starting_structure": "a calculated one from the Alexandria database"}, "ground_state": {"method": "r²SCAN", "program": "our DFT code", "energy_above_hull_meV_per_atom": 82, "magnetic_order": "none"}, "notes_on_the_results": {"notes": ["By Löwdin's projections, Ni's d orbitals hold 8.89 electrons, and dxy + dx²−y² − (dxz + dyz)/2 − dz² is +0.02, with z along the axis of Vzz. These counts move charge from anions to cations, so they compare only between sites with like neighbours, and to about 0.03 electron. A positive imbalance makes Vzz more positive, but uneven p orbitals, which aren't counted, often outweigh it.", "At Y, a coarser mesh of k-points may change the gradient by up to a quarter, or by 0.04 × 10²¹ V/m² where it is small.", "Where the asymmetry is near 1, Vzz's sign and axis say little."]}, "run_times": {"this_property": ["Our DFT code, r²SCAN single point with electric field gradients (19 atoms, 8×8×8 k-mesh): 18 s on 16 vCPUs (Intel Xeon).", "Our DFT code, r²SCAN single point with electric field gradients (19 atoms, 6×6×6 k-mesh): 48 s on 4 vCPUs (Intel Xeon).", "Our DFT code, r²SCAN single point (19 atoms, 6×6×6 k-mesh): 66 s on 4 vCPUs (Intel Xeon).", "Together these used 12 vCPU-minutes."]}}